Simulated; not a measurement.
{"formula": "Hf2VMn3", "space_group": "R-3m", "property": "plasma frequency and Fermi velocity", "method": {"name": "r²SCAN", "program": "The DFT code and BoltzTraP2 26.3.1", "known_error": "In our tests on 28 metals, its plasma frequencies missed the measured ones by 13% in the median and were mostly too high, most of all in the magnets Fe and FeSn, at 1.7 and 2.6 times the measured."}, "notes": ["BoltzTraP2 interpolated the bands from 580 irreducible k-points. The sums over the Fermi surface are at 300 K, without spin–orbit coupling. The plasma frequency is Drude's, unscreened. All electrons are taken to have one mean free path λ, which isn't calculated. Correlations that make electrons heavier are left out.", "These are the figures of the magnetic order that is given, and can change much with that order.", "The remaining notes are on the crystal's structure and ground state.", "r²SCAN can give a metal moments that are too large, or that the real one lacks, and can choose the wrong order."], "structure": {"cell": {"a": 5.231, "c": 11.986}, "sites": [["Hf", "6c", 0, 0, 0.3755], ["V", "3a", 0, 0, 0], ["Mn", "9d", 0.5, 0, 0.5]], "relaxed_in": "r²SCAN", "starting_structure": "a calculated one from the Alexandria database"}, "values": {"plasma_frequency_eV": 2.56, "rms_fermi_velocity_1e5_m_per_s": 2.49, "resistivity_times_mean_free_path_1e-16_ohm_m2": 23.5, "lowest_plasma_frequency_eV": 2.49, "highest_plasma_frequency_eV": 2.59, "resistivity_times_mean_free_path_along_best_axis_1e-16_ohm_m2": 22.6, "resistivity_times_mean_free_path_along_worst_axis_1e-16_ohm_m2": 25.4, "spin_polarisation_of_current_percent": 33}, "ground_state": {"method": "r²SCAN", "program": "dft", "energy_above_hull_meV_per_atom": 1, "magnetic_order": "ferrimagnetic"}, "notes_on_the_results": {"notes": ["The plasma frequency is 2.59 eV in the ab plane and 2.49 along c, with a root mean square of 2.56.", "The resistivity times λ is 22.6 × 10⁻¹⁶ Ω m² in the ab plane and 25.4 along c, with a harmonic mean of 23.5.", "The mean plasma frequency is 2.09 eV for the majority spin and 1.48 eV for the minority spin, which add in squares. In these sums the two spins have 0.21 and 0.42 states per eV and atom, with root-mean-square velocities of 3.50 and 1.76 × 10⁵ m/s. With one relaxation time, the current's spin polarisation is 33%, in favour of the majority spin."]}, "run_times": {"this_property": ["r²SCAN single point with band energies, 5 runs (6 atoms, 10×10×10 k-mesh, spin-polarised): from 14 s (bands at 85 k-points) to 22 s (bands at 320 k-points) on 16 vCPUs (AMD EPYC), summing to 93 s.", "BoltzTraP2, band interpolation and Boltzmann transport, 3 runs (6 atoms, 11 bands): from 5 s (85 irreducible k-points) to 6 s (580 irreducible k-points) on 4 vCPUs (AMD EPYC), summing to 17 s.", "Together these used 26 vCPU-minutes."]}}